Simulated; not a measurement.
{"formula": "Pd3Au2Zn4", "space_group": "C2/m", "property": "plasma frequency and Fermi velocity", "method": {"name": "r²SCAN", "program": "The DFT code and BoltzTraP2 26.3.1", "known_error": "In our tests on 28 metals, its plasma frequencies missed the measured ones by 13% in the median and were mostly too high, most of all in the magnets Fe and FeSn, at 1.7 and 2.6 times the measured."}, "notes": ["BoltzTraP2 interpolated the bands from 1214 irreducible k-points. The sums over the Fermi surface are at 300 K, without spin–orbit coupling. The plasma frequency is Drude's, unscreened. All electrons are taken to have one mean free path λ, which isn't calculated. Correlations that make electrons heavier are left out."], "values": {"plasma_frequency_eV": 7.01, "rms_fermi_velocity_1e5_m_per_s": 10.3, "resistivity_times_mean_free_path_1e-16_ohm_m2": 10.7, "lowest_plasma_frequency_eV": 6.26, "highest_plasma_frequency_eV": 7.74, "resistivity_times_mean_free_path_along_best_axis_1e-16_ohm_m2": 9.02, "resistivity_times_mean_free_path_along_worst_axis_1e-16_ohm_m2": 13.2}, "structure": {"cell": {"a": 8.04, "b": 4.096, "c": 8.161, "beta": 98.81}, "sites": [["Pd", "2a", 0, 0, 0], ["Pd", "4i", 0.3346, 0, 0.4234], ["Au", "4i", 0.3371, 0, 0.7817], ["Zn", "4i", 0.0073, 0, 0.3435], ["Zn", "4i", 0.3326, 0, 0.1078]], "relaxed_in": "r²SCAN", "starting_structure": "a calculated one from the Alexandria database"}, "ground_state": {"method": "r²SCAN", "program": "dft", "energy_above_hull_meV_per_atom": 45, "magnetic_order": "none"}, "notes_on_the_results": {"notes": ["The plasma frequency is 7.74 eV at 20° from [10−1], 6.95 along b and 6.26 at 19° from [101], with a root mean square of 7.01. On their own k-mesh, these sums have 0.26 states per eV and atom at the Fermi level.", "The resistivity times λ is 9.02 × 10⁻¹⁶ Ω m² at 20° from a, 10.6 along b and 13.2 at 20° from [101], with a harmonic mean of 10.7."]}, "run_times": {"this_property": ["r²SCAN single point with band energies, 5 runs (9 atoms, 320 k-points): from 15 s (bands at 164 k-points) to 25 s (bands at 1,214 k-points) on 16 vCPUs (AMD EPYC), summing to 97 s.", "BoltzTraP2, band interpolation and Boltzmann transport, 3 runs (9 atoms, 5 bands): from 11 s (164 irreducible k-points) to 14 s (1,214 irreducible k-points) on 4 vCPUs (Intel Xeon), summing to 38 s.", "Together these used 28 vCPU-minutes."]}}